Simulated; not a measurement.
{"formula": "SrAg2", "space_group": "Imma", "property": "surface energy and work function", "of": {"face": "(0 0 1)", "termination": "2 Ag, with Sr at 0.98 Å beneath it as cut"}, "method": {"name": "r²SCAN on a slab", "program": "dft", "known_error": "In our r²SCAN tests, work functions were 0.2 eV too low on average and up to 0.7 (37 faces of 16 crystals), and five elements' mean surface energies within 21% of measurement; compounds' are untested."}, "notes": ["The surface stress is rough: in our test on one face of a metal, it went from 0.8 to 1.9 N/m with the mesh and the thickness.", "The cut breaks 21.5 Sr–Ag (3.36 to 3.48 Å) and 10.8 Ag–Ag (2.80 Å) bonds per nm², for the two new faces together.", "The slab is bare and stoichiometric. A learned potential (PET-OMat) chose its cut and starting positions, from which r²SCAN relaxed it. A reconstruction may have been missed, and no other thickness was tried."], "caution": "The crystal's structure or ground state is in some doubt; see the notes after the results.", "values": {"surface_energy_J_per_m2": 0.8, "work_function_eV": 3.7, "tensile_surface_stress_averaged_over_directions_N_per_m": 0.7, "outer_atoms_move_out_from_slab_middle_A": {"Ag": -0.07}}, "structure": {"cell": {"a": 4.829, "b": 7.703, "c": 8.231}, "sites": [["Sr", "4e", 0, 0.25, 0.0446], ["Ag", "8h", 0, 0.0554, 0.6634]], "relaxed_in": "r²SCAN", "starting_structure": "a measured one from the Crystallography Open Database", "slab": {"atoms": 24, "thickness_A": 16.5, "surface_cell": {"a": 4.83, "b": 7.7, "gamma": 90.0}}}, "ground_state": {"method": "r²SCAN", "program": "dft", "energy_above_hull_meV_per_atom": 0, "magnetic_order": "none"}, "notes_on_the_results": {"notes": ["Another cut of this face gives 0.82 J/m².", "The remaining notes are on the crystal's structure and ground state.", "Learned potentials relaxed some other structures of this formula and put them higher, and DFT didn't calculate them, so one may still be lower."]}, "run_times": {"this_property": ["The learned potential PET-OMat, first guess at the structure, which DFT may not use (6 atoms): 14 s on 4 vCPUs (Intel Xeon).", "The learned potential PET-OMat, screening and relaxations of candidate slabs, 3 runs (at most 112 atoms): from 34 s (1 face) to 98 s (12 faces) on 16 vCPUs (Intel Xeon), summing to 2.8 min.", "r²SCAN relaxation in a fixed cell, 2 runs (18 atoms, 64 k-points, cell with vacuum, 3 steps): 44 to 48 s each on 4 vCPUs (AMD EPYC 9R45).", "r²SCAN relaxation in a fixed cell, 4 runs (24 atoms, cell with vacuum, 3 steps): from 28 s to 31 s (both of those: 40 k-points) on 16 vCPUs (AMD EPYC), summing to 2.0 min.", "r²SCAN single point, 3 runs: from 59 s to 1.8 min (both of those: 18 atoms, 144 k-points, cell with vacuum) on 4 vCPUs, summing to 3.9 min.", "r²SCAN single point, 6 runs: from 18 s (6 atoms, 1,296 k-points) to 48 s (24 atoms, 96 k-points, cell with vacuum) on 16 vCPUs, summing to 3.2 min.", "Together these used 2.5 vCPU-hours.", "These runs were for 6 cuts of its faces together."]}}